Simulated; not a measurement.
{"formula": "BaGe2O2N2", "space_group": "Pbcn", "property": "electric field gradients and quadrupole couplings", "method": {"name": "r²SCAN", "program": "dft", "known_error": "In our tests on 74 crystals, 83 quadrupole couplings of various elements lay typically 10% from the measured ones, and within 25% four times in five, though small ones can be far off."}, "notes": ["The gradients are for atoms at rest. Vzz is the tensor's principal value of largest size. A coupling is the size of eQVzz/h, for the isotope's tabulated quadrupole moment Q (Stone, IAEA, INDC(NDS)-0833, 2021).", "The remaining notes are on the crystal's structure and ground state.", "The gap in r²SCAN is typically 20 to 30% too narrow, by our tests."], "structure": {"cell": {"a": 14.937, "b": 5.467, "c": 5.028}, "sites": [["Ba", "4c", 0, 0.2385, 0.25], ["Ge", "8d", 0.1966, 0.3307, 0.691], ["O", "8d", 0.0873, 0.2419, 0.7561], ["N", "8d", 0.2115, 0.3572, 0.3266]], "relaxed_in": "r²SCAN", "starting_structure": "a guess, made by putting other elements into another crystal's structure, and relaxing or resizing it with learned potentials"}, "values": {"sites": {"Ba": {"Vzz_1e21_V_per_m2": 9.1, "asymmetry": 0.64, "isotope": "137Ba", "quadrupole_coupling_size_MHz": 51.9, "highest_NQR_line_MHz": 27.7}, "Ge": {"Vzz_1e21_V_per_m2": -5.28, "asymmetry": 0.36, "isotope": "73Ge", "quadrupole_coupling_size_MHz": 25.0, "highest_NQR_line_MHz": 4.13}, "O": {"Vzz_1e21_V_per_m2": 8.07, "asymmetry": 0.15, "isotope": "17O", "quadrupole_coupling_size_MHz": 4.99, "highest_NQR_line_MHz": 1.49}, "N": {"Vzz_1e21_V_per_m2": -5.82, "asymmetry": 0.07, "Vzz_axis": "at 81° to its shortest bond (to Ge)", "isotope": "14N", "quadrupole_coupling_size_MHz": 2.88, "highest_NQR_line_MHz": 2.21}}}, "ground_state": {"method": "r²SCAN", "program": "dft", "energy_above_hull_meV_per_atom": 1, "magnetic_order": "none"}, "notes_on_the_results": {"notes": ["Among the atoms of N, Vzz lies along 4 different directions.", "By Löwdin's projections, N's p orbital along the axis of Vzz holds 1.67 electrons, and the two across it 1.39 each on average. These counts move charge from anions to cations, so they compare only between sites with like neighbours, and to about 0.03 electron. In our tests such counts followed large changes of a gradient, but not always those of about 10%."]}, "run_times": {"this_property": ["r²SCAN single point with electric field gradients (28 atoms, 100 k-points): 11 s on 16 vCPUs (AMD EPYC).", "r²SCAN single point (28 atoms, 100 k-points): 16 s on 16 vCPUs (AMD EPYC).", "Together these used 7.2 vCPU-minutes."]}}